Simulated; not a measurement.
{"formula": "Ca2LaTi2O7", "space_group": "I4/mmm", "property": "magnetic ground state among collinear orders", "method": {"name": "r²SCAN+U (U = 1.4 eV on Ti)", "program": "dft", "known_error": "On oxides and halides with a U in our tests, it told rightly whether a magnet has a net moment or is an antiferromagnet in 158 of 184, missed measured ordered moments by 0.3 μB on average, and gave an order to 10 of 11 that really have none. Its competing phases and elements may have used any of our builds. Put on one zero, their energies agreed within 0.13 meV per atom in nine of ten, but about one magnetic run in fifty ended in another state."}, "notes": ["The moments are spins alone, and a site's is that within a sphere whose radius is about 0.4 of its atom's shortest bond."], "caution": "Some of these results are doubtful; see the notes after them.", "structure": {"cell": {"a": 3.911, "c": 19.509}, "sites": [["Ca", "4e", 0, 0, 0.1844], ["La", "2a", 0, 0, 0], ["Ti", "4e", 0, 0, 0.396], ["O", "2b", 0, 0, 0.5], ["O", "4e", 0, 0, 0.2985], ["O", "8g", 0, 0.5, 0.0968]], "relaxed_in": "r²SCAN+U (U = 1.4 eV on Ti)", "starting_structure": "a calculated one, made by putting other elements into a structure from the Materials Project or the Crystallography Open Database and relaxing it with the learned potential PET-OMat"}, "values": {"magnetic_order": "antiferromagnetic", "kind_of_order_is_decided_in_this_method": true, "net_moment_μB_per_formula_unit": 0.0, "site_moments_μB": {"Ti": [0.28, -0.28]}, "list_of_orders": [{"order": "the ground state's order (spins opposed in half of the Ti–Ti pairs at 3.92 Å, all at 4.06 Å and half at 6.34 Å)", "energy_meV_per_magnetic_atom": -23}, {"order": "spins opposed in half of the Ti–Ti pairs at 3.92 Å, none at 4.06 Å and half at 6.34 Å", "energy_meV_per_magnetic_atom": -22}, {"order": "parallel spins", "energy_meV_per_magnetic_atom": 0}, {"order": "spins opposed in none of the Ti–Ti pairs at 3.92 Å, all at 4.06 Å and none at 6.34 Å", "energy_meV_per_magnetic_atom": 1.5}, {"order": "spins opposed in all of the Ti–Ti pairs at 3.92 Å, all at 4.06 Å and half at 6.34 Å", "energy_meV_per_magnetic_atom": 18.6}]}, "ground_state": {"method": "r²SCAN+U", "program": "dft", "energy_above_hull_meV_per_atom": 52}, "notes_on_the_results": {"notes": ["By their coarse meshes of k-points, the list's energies can be several meV off.", "Spins are opposed in half of the Ti–Ti pairs at 3.91 Å and in all at 4.06 Å. The pairs that O bridges at over 140° are Ti–O–Ti at 3.91 Å (172°), half opposed; and Ti–O–Ti at 4.06 Å (180°), all opposed.", "This is the lowest state found from nine collinear starts. The list's distances and energies, per Ti, are from rougher runs with fewer k-points, on the structure relaxed from parallel spins. With the two compared states relaxed and with the full k-points, this state lies 19.9 meV per Ti below parallel spins. The list leaves out further states, from +18.2 up.", "In its magnetic order, a distortion strains the crystal by up to 0.3%, which is averaged out in the structure that is given.", "The electrons with a U may settle in several states, and this is the lowest that a search found in this cell.", "The ground state's Fermi level lies about 0.9 eV above a gap of about 2.7 eV, with 2 electrons between them for every 24 atoms.", "The crystal comes out as a metal with its U, which suits insulators: a U favours moments, and an order of charges or orbitals that would open a gap can be missed."]}}